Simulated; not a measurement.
{"formula": "C13H12O2S2", "space_group": "P-1", "property": "refractive index and optical absorption", "method": {"name": "r²SCAN+rVV10 by independent particles, moved to HSE06's gap, without excitons, local fields, phonons or spin–orbit coupling", "program": "dft", "known_error": "In our tests on three crystals of molecules or rare-gas atoms the refractive index was 6 to 9% too high, partly because their relaxed cells are denser than the measured ones."}, "notes": ["Local fields, which are strong in a molecule or a molecular ion, would lower the index most along its bonds, and can halve the birefringence, though they hardly changed a carbonate's.", "The onsets rest on HSE06's gap, which is too narrow in such crystals, and leave out excitons, which lower a real edge and so take back much of that error, or reverse it. In our two tests, that gap lay 0.3 and 0.4 eV above the measured edge of absorption.", "Coordinates of k are in the reciprocal axes of the conventional cell.", "The remaining notes are on the crystal's structure and ground state.", "In a crystal of molecules, the gap in r²SCAN+rVV10 was typically 35 to 45% narrower than by G₀W₀ in our tests."], "structure": {"cell": {"a": 8.16, "b": 8.586, "c": 9.013, "alpha": 109.16, "beta": 100.72, "gamma": 91.17}, "sites": [["C", "2i", 0.0032, 0.1764, 0.4497], ["C", "2i", 0.0219, 0.8059, 0.8578], ["C", "2i", 0.1272, 0.1573, 0.2221], ["C", "2i", 0.1399, 0.1484, 0.3754], ["C", "2i", 0.1449, 0.787, 0.6318], ["C", "2i", 0.1598, 0.7784, 0.7849], ["C", "2i", 0.2534, 0.5542, 0.3909], ["C", "2i", 0.2925, 0.2137, 0.8355], ["C", "2i", 0.299, 0.3637, 0.8071], ["C", "2i", 0.4084, 0.6518, 0.1907], ["C", "2i", 0.4123, 0.8015, 0.1634], ["C", "2i", 0.4366, 0.1317, 0.8503], ["C", "2i", 0.4491, 0.4329, 0.7953], ["H", "2i", 0.011, 0.1712, 0.5695], ["H", "2i", 0.0308, 0.7958, 0.9758], ["H", "2i", 0.1392, 0.5029, 0.4105], ["H", "2i", 0.1859, 0.4266, 0.7967], ["H", "2i", 0.1745, 0.1622, 0.8458], ["H", "2i", 0.2357, 0.1391, 0.1667], ["H", "2i", 0.257, 0.1212, 0.4375], ["H", "2i", 0.2777, 0.7513, 0.8456], ["H", "2i", 0.2987, 0.8638, 0.1542], ["H", "2i", 0.3551, 0.4751, 0.4029], ["H", "2i", 0.4324, 0.0145, 0.871], ["H", "2i", 0.4555, 0.5508, 0.7755], ["O", "2i", 0.0846, 0.6805, 0.182], ["O", "2i", 0.4685, 0.7363, 0.6559], ["S", "2i", 0.2095, 0.5564, 0.1869], ["S", "2i", 0.324, 0.7615, 0.5391]], "relaxed_in": "r²SCAN+rVV10", "starting_structure": "a measured one from the Crystallography Open Database"}, "values": {"refractive_index_at_long_wavelengths": 1.81, "electronic_permittivity": 3.29, "refractive_index_at_589_nm": 1.86, "refractive_index_at_589_nm_by_polarisation": {"at 45° from b": 1.7, "at 29° from c": 1.88, "at 9° from a": 1.99}, "birefringence_at_long_wavelengths": 0.258, "birefringence_at_589_nm": 0.288, "abbe_number": 24, "onset_of_direct_absorption_at_1_per_μm_eV": 4.39, "onset_above_band_gap_eV": 0.06, "onset_of_direct_absorption_at_10_per_μm_eV": 4.46, "direct_absorption_at_589_nm_per_μm": 0, "efficiency_of_an_ideal_solar_cell_0.5_μm_thick_by_direct_absorption_percent": 0.0}, "ground_state": {"method": "r²SCAN+rVV10", "program": "dft", "energy_above_hull_meV_per_atom": 237, "magnetic_order": "none"}, "notes_on_the_results": {"notes": ["Every transition is moved up by 0.92 eV, which makes the least direct gap 4.39 eV, as in HSE06. The band gap in HSE06 is 4.34 eV, and without phonons nothing is absorbed between the two.", "The transition across r²SCAN+rVV10's least direct gap, at a point near k = (−0.46, 0.23, 0.43), is weak: its Kane energy 2|p|²/m is 0.34 eV, as a mean over polarisations. The first transition at that point whose mean Kane energy is 1 eV or more lies 1.27 eV higher. But absorption is strong just above that gap, so the transition across the least direct gap doesn't describe the edge.", "Some polarisation reaches 1 per μm at 4.39 eV, and at 4.85 eV all of them do, a spread of 0.46 eV. The first polarisation lies at 37° from c and the last at 44° from c, 81° apart.", "Up to 11 eV, the mean ε₂, smoothed by 0.1 eV, has peaks of 1.3 at 4.6 eV, 6.2 at 6.3 eV and 1.5 at 8.5 eV.", "The remaining notes are on the crystal's structure and ground state.", "Its volume ends 7% smaller than in the measured structure from which it began. The calculation leaves out thermal and zero-point expansion."]}, "run_times": {"this_property": ["HSE06 single point with band energies (58 atoms, 12 k-points, bands at 8 k-points): 55 s on 16 vCPUs (Intel Xeon).", "r²SCAN+rVV10 single point with independent-particle optics (58 atoms, 36 k-points, 229 bands, k·p interpolation between the k-points): 56 s on 16 vCPUs (Intel Xeon).", "r²SCAN+rVV10 single point with independent-particle optics (58 atoms, 36 k-points, 1 k-point for the optics, 82 empty bands): 36 s on 16 vCPUs (Intel Xeon).", "Together these used 39 vCPU-minutes."]}}